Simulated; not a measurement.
{"formula": "TaCrAl", "space_group": "Amm2", "property": "orbital make-up of the electronic states", "method": {"name": "r²SCAN, with Löwdin's projections of the states", "program": "our DFT code", "known_error": "In our tests on 61 crystals, our DFT code and VASP agreed within 0.05 eV on a centre and 1 point on a share nine times in ten, but another choice of orbitals often changes a share by 10 to 60% of itself, and typically moves a centre by 0.1 eV, or by 0.3 for an early metal's d and 0.7 for a metal's p."}, "notes": ["Our DFT code projects the states on free atoms' orbitals, made orthogonal by Löwdin's method, and our own script averages over energy, so counts and shares are approximate.", "A shell's centre is the mean energy of the middle 80% of its filled states, over all its element's atoms, and its marks are the means around their 10% and 90% points. Its count includes its share of the bonds, so a formally empty shell has one too.", "Energies are from the Fermi level, and states are counted down to −17 eV. A shell may have gaps between its marks, so its centre is a mean and needn't be a level. Weight in a distant band can pull a mark far out, and the centre too.", "Densities of states are of both spins, and are converged to about 5%, except beside narrow peaks and in dips. Those at the Fermi level are averaged over about 0.1 eV, so beside a steep edge they take in its tail.", "The rest of the states lies in shells that aren't named, such as most elements' outer s, or in no orbital, as between the atoms. Most metals' empty p shells aren't projected on, so their neighbours' counts and shares take in part of that weight.", "These states are calculated without spin–orbit coupling, which would split Ta 5d.", "The remaining notes are on the crystal's structure and ground state.", "r²SCAN puts the magnetic metals Cr, Fe and Co too low in energy beside many of their compounds, so one that has been made can seem unstable, most of all where that element is among its competing phases.", "r²SCAN can give a metal moments that are too large, or that the real one lacks, and can choose the wrong order."], "structure": {"cell": {"a": 8.261, "b": 4.987, "c": 8.587}, "sites": [["Ta", "4c", 0.1817, 0, 0], ["Ta", "4c", 0.3045, 0, 0.3313], ["Cr", "2a", 0, 0, 0.4955], ["Cr", "2b", 0.5, 0, 0.8334], ["Cr", "4d", 0, 0.2345, 0.2592], ["Al", "4c", 0.2421, 0, 0.6712], ["Al", "4e", 0.5, 0.2447, 0.0788]], "relaxed_in": "r²SCAN", "starting_structure": "a calculated one, made by putting other elements into a structure from the Materials Project or the Crystallography Open Database and relaxing it with the learned potential PET-OMat"}, "values": {"filled_shells": {"Ta 5d": {"electrons_per_atom": 4.0, "centre_eV": -2.03, "lower_mark_eV": -4.6, "upper_mark_eV": -0.5}, "Cr 3d": {"electrons_per_atom": 5.2, "centre_eV": -1.93, "lower_mark_eV": -3.8, "upper_mark_eV": -0.6}, "Al 3p": {"electrons_per_atom": 2.4, "centre_eV": -3.5, "lower_mark_eV": -7.1, "upper_mark_eV": -1.0}}, "states_at_the_fermi_level_per_eV_per_atom": 0.56, "mean_states_per_eV_per_atom_in_ranges_from_the_fermi_level": {"−1.5 to 0 eV": 0.9, "−0.3 to 0 eV": 0.63, "0 to 0.3 eV": 0.55, "0 to 1.5 eV": 0.82}, "shares_at_the_fermi_level_percent": {"Cr 3d": 47, "Ta 5d": 36, "Al 3p": 9, "the rest": 9}, "states_at_the_fermi_level_per_eV_per_atom_of_its_element": {"Ta 5d": 0.59, "Cr 3d": 0.78, "Al 3p": 0.14}}, "ground_state": {"method": "r²SCAN", "program": "our DFT code", "energy_above_hull_meV_per_atom": 68, "magnetic_order": "antiferromagnetic"}, "notes_on_the_results": {"notes": ["Within 1.5 eV of the Fermi level the density of states, per eV and atom and averaged over about 0.1 eV, is highest (1.38) at the lower end of that range. Within 1.5 eV of the Fermi level it is lowest (0.47) at +0.35 eV."]}, "run_times": {"this_property": ["Our DFT code, r²SCAN single point with density of states (24 atoms, 140 k-points, 832-point k-mesh for the density of states, spin-polarised): 5.9 min on 16 vCPUs (AMD EPYC)."]}}